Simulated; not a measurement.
{"formula": "CuScS2", "space_group": "R3m", "property": "electric field gradients and quadrupole couplings", "method": {"name": "r²SCAN", "program": "dft", "known_error": "In our tests on 74 crystals, 83 quadrupole couplings of various elements lay typically 10% from the measured ones, and within 25% four times in five, though small ones can be far off."}, "notes": ["The gradients are for atoms at rest. Vzz is the tensor's principal value of largest size. A coupling is the size of eQVzz/h, for the isotope's tabulated quadrupole moment Q (Stone, IAEA, INDC(NDS)-0833, 2021). A site's number counts its element's sites in the structure's order.", "The remaining notes are on the crystal's structure and ground state.", "r²SCAN puts Cu's and Ag's filled d levels too high, so such a compound's gap is typically 0.6 to 1.1 eV too narrow, and can close."], "caution": "The crystal's structure or ground state is in some doubt; see the notes after the results.", "structure": {"cell": {"a": 3.695, "c": 18.802}, "sites": [["Cu", "3a", 0, 0, 0], ["Sc", "3a", 0, 0, 0.1436], ["S", "3a", 0, 0, 0.3897], ["S", "3a", 0, 0, 0.8816]], "relaxed_in": "r²SCAN", "starting_structure": "a calculated one from the Open Quantum Materials Database"}, "values": {"sites": {"Cu": {"Vzz_1e21_V_per_m2": -0.71, "asymmetry": 0.0, "Vzz_axis": "along c (towards a neighbouring S)", "isotope": "63Cu", "quadrupole_coupling_size_MHz": 3.77, "highest_NQR_line_MHz": 1.88}, "Sc": {"Vzz_1e21_V_per_m2": -0.8, "asymmetry": 0.0, "isotope": "45Sc", "quadrupole_coupling_size_MHz": 4.24, "highest_NQR_line_MHz": 0.91}, "S1": {"Vzz_1e21_V_per_m2": -1.6, "asymmetry": 0.0, "isotope": "33S", "quadrupole_coupling_size_MHz": 2.69, "highest_NQR_line_MHz": 1.34}, "S2": {"Vzz_1e21_V_per_m2": 3.67, "asymmetry": 0.0, "isotope": "33S", "quadrupole_coupling_size_MHz": 6.16, "highest_NQR_line_MHz": 3.08}}}, "ground_state": {"method": "r²SCAN", "program": "dft", "energy_above_hull_meV_per_atom": 32, "magnetic_order": "none"}, "notes_on_the_results": {"notes": ["By Löwdin's projections, Cu's d orbitals hold 9.78 electrons, and dxy + dx²−y² − (dxz + dyz)/2 − dz² is +0.08, with z along the axis of Vzz. These counts move charge from anions to cations, so they compare only between sites with like neighbours, and to about 0.03 electron. A positive imbalance makes Vzz more positive, but uneven p orbitals, which aren't counted, often outweigh it.", "The remaining notes are on the crystal's structure and ground state.", "The crystal lies 32 meV per atom above another structure of this formula, a measured one (COD 1527295) in space group P3m1."]}, "run_times": {"this_property": ["r²SCAN single point with electric field gradients (4 atoms, 500 k-points): 9 s on 4 vCPUs (Intel Xeon).", "r²SCAN single point (4 atoms, 500 k-points): 14 s on 4 vCPUs (Intel Xeon).", "Together these used 92 vCPU-seconds."]}}